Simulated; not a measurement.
{"formula": "Pb2O(SO4)", "space_group": "C2/m", "property": "infrared spectrum", "method": {"name": "r²SCAN, from the harmonic vibrations at Γ and the Born charges", "program": "dft", "known_error": "In our tests of r²SCAN on 200 measured infrared and Raman lines of 41 crystals, half of the frequencies were within 1.6% and nine in ten within 7%, soft ones worst, but no intensity was compared with a measurement."}, "notes": ["By symmetry, the optical modes are 14Ag + 10Bg, seen in Raman spectra alone; and 8Au + 13Bu, seen in infrared spectra alone.", "Only a few kinds of bond are examined in naming a mode's motion, so it may also stretch others.", "The lines are at their harmonic, transverse frequencies. Stability away from Γ wasn't calculated. Intensities are areas, averaged over directions and for a mole of the formula as it's written. A relative one has the largest as 100, and is null where symmetry forbids the line. Brackets give the direction of the field that is absorbed. Only the main shares of the kinetic energy are given.", "The values leave out spin–orbit coupling.", "The remaining notes are on the crystal's structure and ground state.", "The gap in r²SCAN is typically 20 to 30% too narrow, by our tests.", "With spin–orbit coupling a gap in r²SCAN is usually too narrow, so it needn't be nearer the real one than the gap without."], "caution": "Some of these results are doubtful; see the notes after them.", "values": {"infrared_active_lines": 21, "strongest_line_cm-1": 1091, "its_intensity_km_per_mol": 1541, "total_intensity_km_per_mol": 6453, "highest_polar_longitudinal_frequency_cm-1": 1167, "lines": [{"frequency_cm-1": 36, "symmetry": "Ag", "relative_intensity": null, "raman_active": true, "kinetic_energy": "Pb 88%"}, {"frequency_cm-1": 49, "symmetry": "Au (∥ b)", "relative_intensity": 13, "raman_active": false, "kinetic_energy": "O 60%, S 22%, Pb 17%", "motion": "shifts SO₄ groups"}, {"frequency_cm-1": 56, "symmetry": "Bg", "relative_intensity": null, "raman_active": true, "kinetic_energy": "Pb 84%, O 15%"}, {"frequency_cm-1": 59, "symmetry": "Bg", "relative_intensity": null, "raman_active": true, "kinetic_energy": "Pb 76%, O 18%"}, {"frequency_cm-1": 68, "symmetry": "Ag", "relative_intensity": null, "raman_active": true, "kinetic_energy": "Pb 71%, O 20%"}, {"frequency_cm-1": 68, "symmetry": "Bu (⊥ b)", "relative_intensity": 0, "raman_active": false, "kinetic_energy": "Pb 92%"}, {"frequency_cm-1": 73, "symmetry": "Bu (⊥ b)", "relative_intensity": 1, "raman_active": false, "kinetic_energy": "Pb 85%"}, {"frequency_cm-1": 83, "symmetry": "Ag", "relative_intensity": null, "raman_active": true, "kinetic_energy": "O 49%, Pb 42%"}, {"frequency_cm-1": 90, "symmetry": "Bg", "relative_intensity": null, "raman_active": true, "kinetic_energy": "O 63%, Pb 28%"}, {"frequency_cm-1": 91, "symmetry": "Au (∥ b)", "relative_intensity": 1, "raman_active": false, "kinetic_energy": "O 86%", "motion": "turns SO₄ groups"}, {"frequency_cm-1": 93, "symmetry": "Bu (⊥ b)", "relative_intensity": 8, "raman_active": false, "kinetic_energy": "O 60%, Pb 22%, S 17%", "motion": "shifts SO₄ groups"}, {"frequency_cm-1": 95, "symmetry": "Bg", "relative_intensity": null, "raman_active": true, "kinetic_energy": "O 79%, S 18%"}, {"frequency_cm-1": 104, "symmetry": "Au (∥ b)", "relative_intensity": 0, "raman_active": false, "kinetic_energy": "O 80%, Pb 19%", "motion": "turns SO₄ groups"}, {"frequency_cm-1": 105, "symmetry": "Ag", "relative_intensity": null, "raman_active": true, "kinetic_energy": "Pb 65%, O 28%"}, {"frequency_cm-1": 106, "symmetry": "Bu (⊥ b)", "relative_intensity": 20, "raman_active": false, "kinetic_energy": "O 52%, Pb 28%, S 21%", "motion": "shifts SO₄ groups"}, {"frequency_cm-1": 110, "symmetry": "Ag", "relative_intensity": null, "raman_active": true, "kinetic_energy": "O 74%, Pb 18%"}, {"frequency_cm-1": 112, "symmetry": "Bg", "relative_intensity": null, "raman_active": true, "kinetic_energy": "O 93%", "motion": "turns SO₄ groups"}, {"frequency_cm-1": 124, "symmetry": "Au (∥ b)", "relative_intensity": 0, "raman_active": false, "kinetic_energy": "Pb 70%, O 30%"}, {"frequency_cm-1": 129, "symmetry": "Bu (⊥ b)", "relative_intensity": 5, "raman_active": false, "kinetic_energy": "O 87%", "motion": "turns SO₄ groups"}, {"frequency_cm-1": 129, "symmetry": "Ag", "relative_intensity": null, "raman_active": true, "kinetic_energy": "O 56%, S 27%, Pb 17%", "motion": "shifts SO₄ groups"}, {"frequency_cm-1": 151, "symmetry": "Ag", "relative_intensity": null, "raman_active": true, "kinetic_energy": "Pb 98%"}, {"frequency_cm-1": 296, "symmetry": "Bg", "relative_intensity": null, "raman_active": true, "kinetic_energy": "O 99%", "motion": "stretches Pb–O"}, {"frequency_cm-1": 316, "symmetry": "Au (∥ b)", "relative_intensity": 41, "raman_active": false, "kinetic_energy": "O 97%", "motion": "stretches Pb–O"}, {"frequency_cm-1": 347, "symmetry": "Bg", "relative_intensity": null, "raman_active": true, "kinetic_energy": "O 99%", "motion": "stretches Pb–O"}, {"frequency_cm-1": 357, "symmetry": "Bu (⊥ b)", "relative_intensity": 18, "raman_active": false, "kinetic_energy": "O 97%", "motion": "stretches Pb–O"}, {"frequency_cm-1": 407, "symmetry": "Bu (⊥ b)", "relative_intensity": 34, "raman_active": false, "kinetic_energy": "O 96%", "motion": "stretches Pb–O"}, {"frequency_cm-1": 420, "symmetry": "Bg", "relative_intensity": null, "raman_active": true, "kinetic_energy": "O 100%", "motion": "bends SO₄ groups"}, {"frequency_cm-1": 422, "symmetry": "Au (∥ b)", "relative_intensity": 0, "raman_active": false, "kinetic_energy": "O 100%", "motion": "bends SO₄ groups"}, {"frequency_cm-1": 436, "symmetry": "Ag", "relative_intensity": null, "raman_active": true, "kinetic_energy": "O 100%", "motion": "bends SO₄ groups"}, {"frequency_cm-1": 455, "symmetry": "Bu (⊥ b)", "relative_intensity": 2, "raman_active": false, "kinetic_energy": "O 99%", "motion": "bends SO₄ groups"}, {"frequency_cm-1": 488, "symmetry": "Ag", "relative_intensity": null, "raman_active": true, "kinetic_energy": "O 99%", "motion": "stretches Pb–O"}, {"frequency_cm-1": 584, "symmetry": "Au (∥ b)", "relative_intensity": 7, "raman_active": false, "kinetic_energy": "O 76%, S 23%", "motion": "bends SO₄ groups"}, {"frequency_cm-1": 586, "symmetry": "Bg", "relative_intensity": null, "raman_active": true, "kinetic_energy": "O 77%, S 23%", "motion": "bends SO₄ groups"}, {"frequency_cm-1": 588, "symmetry": "Bu (⊥ b)", "relative_intensity": 7, "raman_active": false, "kinetic_energy": "O 75%, S 25%", "motion": "bends SO₄ groups"}, {"frequency_cm-1": 592, "symmetry": "Ag", "relative_intensity": null, "raman_active": true, "kinetic_energy": "O 75%, S 24%", "motion": "bends SO₄ groups"}, {"frequency_cm-1": 598, "symmetry": "Bu (⊥ b)", "relative_intensity": 5, "raman_active": false, "kinetic_energy": "O 75%, S 24%", "motion": "bends SO₄ groups"}, {"frequency_cm-1": 610, "symmetry": "Ag", "relative_intensity": null, "raman_active": true, "kinetic_energy": "O 78%, S 22%", "motion": "bends SO₄ groups"}, {"frequency_cm-1": 974, "symmetry": "Bu (⊥ b)", "relative_intensity": 0, "raman_active": false, "kinetic_energy": "O 100%", "motion": "stretches S–O symmetrically"}, {"frequency_cm-1": 975, "symmetry": "Ag", "relative_intensity": null, "raman_active": true, "kinetic_energy": "O 100%", "motion": "stretches S–O symmetrically"}, {"frequency_cm-1": 1057, "symmetry": "Bu (⊥ b)", "relative_intensity": 96, "raman_active": false, "kinetic_energy": "O 55%, S 45%", "motion": "stretches S–O antisymmetrically"}, {"frequency_cm-1": 1058, "symmetry": "Ag", "relative_intensity": null, "raman_active": true, "kinetic_energy": "O 54%, S 46%", "motion": "stretches S–O antisymmetrically"}, {"frequency_cm-1": 1063, "symmetry": "Au (∥ b)", "relative_intensity": 59, "raman_active": false, "kinetic_energy": "O 55%, S 45%", "motion": "stretches S–O antisymmetrically"}, {"frequency_cm-1": 1068, "symmetry": "Bg", "relative_intensity": null, "raman_active": true, "kinetic_energy": "O 55%, S 45%", "motion": "stretches S–O antisymmetrically"}, {"frequency_cm-1": 1075, "symmetry": "Ag", "relative_intensity": null, "raman_active": true, "kinetic_energy": "O 54%, S 45%", "motion": "stretches S–O antisymmetrically"}, {"frequency_cm-1": 1091, "symmetry": "Bu (⊥ b)", "relative_intensity": 100, "raman_active": false, "kinetic_energy": "O 55%, S 45%", "motion": "stretches S–O antisymmetrically"}]}, "structure": {"cell": {"a": 13.809, "b": 5.704, "c": 7.077, "beta": 115.48}, "sites": [["Pb", "4i", 0.0265, 0, 0.2723], ["Pb", "4i", 0.3538, 0, 0.8957], ["S", "4i", 0.3315, 0, 0.3418], ["O", "4g", 0, 0.2471, 0], ["O", "4i", 0.2146, 0, 0.2871], ["O", "4i", 0.3946, 0, 0.5722], ["O", "8j", 0.1429, 0.2882, 0.7504]], "relaxed_in": "r²SCAN", "starting_structure": "a measured one from the Crystallography Open Database"}, "ground_state": {"method": "r²SCAN", "program": "dft", "energy_above_hull_meV_per_atom": 0, "magnetic_order": "none"}, "notes_on_the_results": {"notes": ["The second strongest line, at 1057 cm⁻¹, is 96% as strong as the strongest, so a small error could make them change places.", "The Born charges, as means over directions and each element's atoms, are 3.08 for Pb, 4.15 for S and −2.06 for O. A line's dipole needn't follow from the mean Born charges, since their principal values run from −3.53 to −1.08 for O."]}, "run_times": {"this_property": ["r²SCAN DFPT Γ-point phonons, permittivity and Born charges with their ground state (16 atoms, 48 k-points, further k-points of its own for the field's response): 25 s on 16 vCPUs (AMD EPYC)."]}}